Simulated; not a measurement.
{"formula": "Sr2FeO3Br", "space_group": "P4/nmm", "property": "magnetic ground state among collinear orders", "method": {"name": "r²SCAN+U+rVV10 (U = 2.5 eV on Fe)", "program": "dft", "known_error": "On oxides and halides with a U in our tests, it told rightly whether a magnet has a net moment or is an antiferromagnet in 158 of 184, missed measured ordered moments by 0.3 μB on average, and gave an order to 10 of 11 that really have none. Its competing phases and elements may have used one too. Put on one zero, their energies agreed within 0.13 meV per atom in nine of ten, but about one magnetic run in fifty ended in another state."}, "notes": ["The moments are spins alone, and a site's is that within a sphere whose radius is about 0.4 of its atom's shortest bond.", "A label such as O1 counts that element's sites, in the structure's order.", "In our tests on oxides, the gap in r²SCAN with a U missed measured ones by 0.5 eV on average, and was about as often too wide as too narrow."], "caution": "Some of these results are doubtful; see the notes after them.", "values": {"magnetic_order": "antiferromagnetic", "kind_of_order_is_decided_in_this_method": true, "net_moment_μB_per_formula_unit": 0.0, "site_moments_μB": {"Fe": [3.76, -3.76], "O1": [0.19, -0.19]}, "list_of_orders": [{"order": "the ground state's order (spins opposed in all of the Fe–Fe pairs at 3.95 Å, half at 6.52 Å and half at 9.58 Å)", "energy_meV_per_magnetic_atom": -182}, {"order": "spins opposed in half of the Fe–Fe pairs at 3.95 Å, half at 6.52 Å and half at 9.58 Å", "energy_meV_per_magnetic_atom": -101}, {"order": "spins opposed in none of the Fe–Fe pairs at 3.95 Å, all at 6.52 Å and all at 9.58 Å", "energy_meV_per_magnetic_atom": -1.3}, {"order": "spins opposed in none of the Fe–Fe pairs at 3.95 Å, all at 6.52 Å and none at 9.58 Å", "energy_meV_per_magnetic_atom": -1.2}, {"order": "parallel spins", "energy_meV_per_magnetic_atom": 0}]}, "structure": {"origin_choice": 2, "cell": {"a": 3.929, "c": 15.15}, "sites": [["Sr", "2c", 0.25, 0.25, 0.0905], ["Sr", "2c", 0.25, 0.25, 0.3234], ["Fe", "2c", 0.25, 0.25, 0.8048], ["O", "2c", 0.25, 0.25, 0.9299], ["O", "4f", 0.75, 0.25, 0.2168], ["Br", "2c", 0.25, 0.25, 0.5848]], "relaxed_in": "r²SCAN+U+rVV10 (U = 2.5 eV on Fe)", "starting_structure": "a measured one from the Crystallography Open Database"}, "ground_state": {"method": "r²SCAN+U+rVV10", "program": "dft", "energy_above_hull_meV_per_atom": 0}, "notes_on_the_results": {"notes": ["By their coarse meshes of k-points, the list's energies can be several meV off.", "Spins are opposed in all of the Fe–Fe pairs at 3.93 Å and in none at 5.56 Å. The spins form alternating (110) layers, 2.8 Å apart. The pairs that O bridges at over 140° are Fe–O–Fe at 3.93 Å (161°), all opposed.", "This is the lowest state found from seven collinear starts. The list's distances and energies, per Fe, are from rougher runs with fewer k-points, on the structure relaxed from parallel spins. With the two compared states relaxed and with the full k-points, this state lies 186 meV per Fe below parallel spins. The list leaves out further states, from 0.0 up."]}}